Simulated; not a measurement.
{"formula": "ScFe2Pd9", "space_group": "P4/mmm", "property": "magnetocrystalline anisotropy and orbital moments", "method": {"name": "r²SCAN with spin–orbit coupling, in the projected form, by second variation, summed by tetrahedra", "program": "dft", "known_error": "On 20 ferromagnetic metals in our tests, given their measured structures and orders, it had the measured easy direction for 16 and the anisotropy constant within a factor of two for 10, but another order can reverse its sign. r²SCAN has no unique form for spins that can tilt. On 60 random magnets with small cells, in the DFT code but with smearing, older PAW data and coarser k-meshes, the spin–orbit part in its multicollinear form, which we trust less, differed from the projected form's by a median of 21%, and had the other sign for 6. In the projected form, second variation came within 10% of self-consistent runs for 56 of the 58 of those that had both."}, "notes": ["The anisotropy is for 0 K, and includes the dipolar energy. We haven't tested the orbital moments against measurements.", "An element's sites are numbered as they come in the structure.", "The remaining notes are on the crystal's structure and ground state.", "r²SCAN puts the magnetic metals Cr, Fe and Co too low in energy beside many of their compounds, so one that has been made can seem unstable, most of all where that element is among its competing phases.", "r²SCAN can give a metal moments that are too large, or that the real one lacks, and can choose the wrong order."], "caution": "Some of these results are doubtful; see the notes after them.", "values": {"anisotropy_constant_MJ_per_m3": -0.067, "anisotropy_energy_meV_per_magnetic_atom": -0.037, "easy_plane_at_right_angles_to": "c", "direction_is_clear_of_the_k_point_error": false, "spin_magnetisation_T": 0.57, "orbital_moments_μB": {"spins along c": {"Fe": 0.063, "Pd1": 0.006, "Pd2": 0.034, "Pd3": 0.033, "Pd4": 0.02}, "spins along a": {"Fe": 0.061, "Pd1": 0.006, "Pd2": 0.035, "Pd3": 0.031, "Pd4": 0.02}}}, "structure": {"cell": {"a": 3.9, "c": 11.694}, "sites": [["Sc", "1a", 0, 0, 0], ["Fe", "2g", 0, 0, 0.3365], ["Pd", "1c", 0.5, 0.5, 0], ["Pd", "2e", 0, 0.5, 0.5], ["Pd", "2h", 0.5, 0.5, 0.3369], ["Pd", "4i", 0, 0.5, 0.1747]], "relaxed_in": "r²SCAN", "starting_structure": "a calculated one from the Alexandria database"}, "ground_state": {"method": "r²SCAN", "program": "dft", "energy_above_hull_meV_per_atom": 11, "magnetic_order": "ferromagnetic"}, "notes_on_the_results": {"notes": ["Spin–orbit coupling is added to the collinear state by second variation. In r²SCAN the spin moments within atomic spheres are Sc −0.06, Fe 3.57, Pd1 0.07, Pd2 0.34, Pd3 0.29, Pd4 0.19 μB. The magnetic atoms are taken to be those of Fe.", "The spins come out lying in the plane at right angles to c. Along c they cost 0.0372 meV per magnetic atom more, so K = −0.067 MJ/m³, to within about 0.050 from the k-points and how they are summed. K is too near its error, so which direction is easier isn't settled.", "In meV per magnetic atom, the energy along a less that along c is made of −0.0084 from spin–orbit coupling in second variation with smearing, +0.0051 from removing the smearing and −0.0339 from the dipolar fields between the atoms (without a sample's shape). Half the change in each element's spin–orbit energy is Sc −0.0006, Fe +0.0315, Pd −0.0340. That splits what two elements cause together equally between them, and would add up to the first part if second order were exact. The shares leave out what removing the smearing adds, so they are at best a rough guide to which element causes the anisotropy.", "Orbital moments are means over a site's atoms, projected on orthogonalised (Löwdin) atomic orbitals, in second variation, and positive where parallel to the atom's spin.", "The anisotropy field 2|K|/M would be 0.296 T, but no field, magnetic hardness or energy product is given as a value, since K's sign isn't settled.", "The elements' parts nearly cancel, so second variation may be far off a self-consistent result.", "The dipolar part is summed over the spin density of the run without spin–orbit coupling. It leaves out each atom's field on itself, taking an atom to be all the points that lie nearest to it.", "In its projected form, r²SCAN sees the spin density only along the direction that is being tested, so a tilt of the spins away from that direction has no exchange field.", "By the DFT code's own check, second variation's spin–orbit part may be off even in sign, through terms of higher order in the coupling or too coarse a k-mesh.", "The finest k-mesh has 1,600 points. The directions' energies are summed on it by tetrahedra, which have no smearing but converge more slowly with the k-mesh. The density, the spin and orbital moments and the elements' shares have a Gaussian smearing of 0.1 eV. The PAW data and the cutoff, of 561 eV, are the defaults of the DFT code."]}, "run_times": {"this_property": ["r²SCAN single point (12 atoms, 200 k-points, spin-polarised): 20 s on 4 vCPUs (Intel Xeon).", "NumPy and SciPy, dipolar sum over the spin density: 5 s on 4 vCPUs (Intel Xeon).", "r²SCAN single point with force-theorem magnetic anisotropy, continued from the converged state (12 atoms, 200 k-points, 1,600-point k-mesh for the non-self-consistent bands, spin-polarised): 3.2 min on 4 vCPUs (Intel Xeon).", "Together these used 15 vCPU-minutes."]}}